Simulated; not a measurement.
{"formula": "Sr3Ag9In2", "space_group": "Immm", "property": "orbital make-up of the electronic states", "method": {"name": "r²SCAN, with Löwdin's projections of the states", "program": "our DFT code", "known_error": "In our tests on 61 crystals, our DFT code and VASP agreed within 0.05 eV on a centre and 1 point on a share nine times in ten, but another choice of orbitals often changes a share by 10 to 60% of itself, and typically moves a centre by 0.1 eV, or by 0.3 for an early metal's d and 0.7 for a metal's p."}, "notes": ["Our DFT code projects the states on free atoms' orbitals, made orthogonal by Löwdin's method, and our own script averages over energy, so counts and shares are approximate.", "A shell's centre is the mean energy of the middle 80% of its filled states, over all its element's atoms, and its marks are the means around their 10% and 90% points. Its count includes its share of the bonds, so a formally empty shell has one too.", "Energies are from the Fermi level, and states are counted down to −12 eV, or −17 for In 5s and In 5p. A shell may have gaps between its marks, so its centre is a mean and needn't be a level. Weight in a distant band can pull a mark far out, and the centre too.", "Densities of states are of both spins, and are converged to about 5%, except beside narrow peaks and in dips. Those at the Fermi level are averaged over about 0.1 eV, so beside a steep edge they take in its tail.", "The rest of the states lies in shells that aren't named, such as most elements' outer s, or in no orbital, as between the atoms. Most metals' empty p shells aren't projected on, so their neighbours' counts and shares take in part of that weight.", "The empty d shell of Sr is projected on for the shares, and not for the counts.", "The d shell of Sr is wide enough to take in part of the neighbours' states, so its weight at the Fermi level can be too high.", "These states are calculated without spin–orbit coupling, which would split In 5p."], "structure": {"cell": {"a": 4.733, "b": 9.799, "c": 14.147}, "sites": [["Sr", "2a", 0, 0, 0], ["Sr", "4i", 0, 0, 0.2949], ["Ag", "2d", 0.5, 0, 0.5], ["Ag", "8l", 0, 0.2854, 0.1329], ["Ag", "8l", 0, 0.3571, 0.3322], ["In", "4h", 0, 0.196, 0.5]], "relaxed_in": "r²SCAN", "starting_structure": "a calculated one from the Alexandria database"}, "values": {"filled_shells": {"Ag 4d": {"electrons_per_atom": 9.9, "centre_eV": -4.89, "lower_mark_eV": -5.7, "upper_mark_eV": -3.9}, "In 5s": {"electrons_per_atom": 1.6, "centre_eV": -5.44, "lower_mark_eV": -7.6, "upper_mark_eV": -1.2}, "In 5p": {"electrons_per_atom": 2.7, "centre_eV": -2.52, "lower_mark_eV": -5.6, "upper_mark_eV": -0.3}}, "states_at_the_fermi_level_per_eV_per_atom": 0.45, "mean_states_per_eV_per_atom_in_ranges_from_the_fermi_level": {"−1.5 to 0 eV": 0.34, "−0.3 to 0 eV": 0.42, "0 to 0.3 eV": 0.41, "0 to 1.5 eV": 0.42}, "shares_at_the_fermi_level_percent": {"In 5p": 31, "Sr 4d": 25, "Ag 4d": 6, "In 5s": 2, "the rest": 35}, "states_at_the_fermi_level_per_eV_per_atom_of_its_element": {"Sr 4d": 0.52, "Ag 4d": 0.04, "In 5s": 0.072, "In 5p": 0.98}}, "ground_state": {"method": "r²SCAN", "program": "our DFT code", "energy_above_hull_meV_per_atom": 46, "magnetic_order": "none"}, "notes_on_the_results": {"notes": ["Within 1.5 eV of the Fermi level the density of states, per eV and atom and averaged over about 0.1 eV, is highest (0.50) at +0.65 eV. Within 1.5 eV of the Fermi level it is lowest (0.29) at −1.35 eV."]}, "run_times": {"this_property": ["Our DFT code, r²SCAN single point with density of states, 2 runs (14 atoms, 8×8×8 k-mesh, 16×16×16 k-mesh for the density of states): 90 s to 1.9 min each on 16 vCPUs (AMD EPYC).", "Of these, the runs added for the analysis of the shells (methods run: r²SCAN) used 30 vCPU-minutes.", "Of these, the runs added for the analysis of the Fermi level (methods run: r²SCAN) used 24 vCPU-minutes.", "A calculation may also rest on runs that weren't added for it."]}}